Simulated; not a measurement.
{"material": "amorphous Ta₅₂Si₂₈Hf₂₀ oxide", "nominal_atomic_percent": {"Hf": 6.13, "O": 69.33, "Si": 8.59, "Ta": 15.95}, "how_its_cells_were_made": "The learned potential PET-MAD-S 1.6 cooled 6 melts of about 100 atoms (starting temperature 4200 to 4500 K) at 93 to 99 K/ps, with its pressure corrected to DFT's, to 45% of their starting temperature, and then to 300 K in a few ps. VASP, in r²SCAN+rVV10 without spin, then relaxed each glass's atoms and volume at 0 K. Springs kept the hot anions from pairing. So fast a quench leaves more disorder than a real glass has, and the composition may really crystallise or unmix.", "cell": "Number 3 of 6. One cell's values scatter about the glass's.", "atoms_in_the_cell": {"Hf": 6, "O": 70, "Si": 9, "Ta": 16}, "structure": {"method": "A learned potential's quench, last relaxed in r²SCAN+rVV10 by our DFT code.", "cubic_cell_side_angstrom": 11.151, "positions_angstrom": {"Hf": [[6.07, 10.42, 6.18], [9.81, 4.36, 8.04], [9.13, 10.22, 7.64], [5.82, 3.05, 10.31], [10.65, 7.17, 9.34], [4.55, 7.3, 0.52]], "O": [[3.76, 9.02, 11.09], [10.34, 1.89, 0.85], [8.67, 11.1, 0.17], [6.12, 9.28, 4.28], [9.04, 7.32, 5.11], [8.34, 2.29, 2.47], [8.68, 5.5, 6.92], [8.5, 2.86, 7.67], [1.6, 5.62, 3.09], [0.18, 5.75, 8.2], [11.11, 2.55, 3.23], [9.13, 4.8, 3.41], [1.33, 1.38, 5.28], [1.57, 2.38, 0.19], [1.42, 10.91, 1.26], [7.62, 2.23, 10.31], [7.1, 0.34, 3.95], [3.77, 6.18, 4.56], [11.01, 0.09, 3.18], [5.77, 10.91, 10.6], [1.79, 2.52, 8.87], [1.63, 7.9, 1.75], [6.54, 4.13, 3.05], [2.99, 1.56, 7.03], [9.16, 7.27, 2.43], [9.89, 0.51, 8.92], [2.65, 4.53, 7.64], [8.69, 9.53, 3.71], [10.02, 8.52, 8.08], [9.04, 2.08, 5.12], [7.62, 0.53, 6.79], [1.57, 4.84, 10.27], [7.64, 9.11, 6.59], [10.27, 10.96, 5.99], [4.66, 2.97, 0.73], [4.52, 7.8, 2.5], [7.86, 9.92, 9.17], [2.27, 9.82, 6.69], [6.69, 2.67, 5.56], [10.49, 9.26, 1.35], [5.21, 1.88, 2.99], [2.44, 7.08, 7.06], [0.03, 3.38, 6.8], [3.99, 6.31, 9.74], [6.72, 6.86, 3.45], [6.15, 8.16, 10.52], [3.16, 5.87, 0.93], [6.18, 6.67, 5.82], [3.01, 0.23, 9.44], [11.08, 8.51, 3.85], [6.46, 6.23, 0.86], [8.52, 4.59, 0.95], [5.27, 10.53, 7.93], [6.95, 9.73, 1.74], [10.58, 3.18, 9.75], [0.17, 4.44, 1.32], [4.49, 0.25, 5.26], [6.41, 4.82, 9.77], [2.3, 3.97, 5.0], [4.54, 2.37, 9.02], [9.08, 5.75, 9.6], [7.16, 7.16, 8.42], [8.64, 8.0, 11.02], [2.68, 1.92, 2.45], [3.84, 4.18, 2.92], [4.36, 8.64, 5.83], [1.43, 7.48, 9.72], [3.76, 8.61, 8.48], [10.82, 6.83, 0.36], [2.25, 10.16, 3.86]], "Si": [[4.08, 2.75, 2.22], [3.21, 8.48, 6.98], [1.03, 3.31, 10.14], [7.97, 2.08, 6.39], [7.21, 10.0, 3.29], [3.16, 1.63, 8.67], [9.77, 7.88, 1.03], [2.87, 5.02, 3.89], [9.51, 8.15, 3.86]], "Ta": [[1.38, 5.99, 1.23], [4.33, 10.04, 9.61], [0.94, 9.45, 2.49], [5.1, 7.51, 4.25], [2.7, 11.11, 5.41], [6.91, 2.27, 3.68], [1.85, 3.22, 6.64], [7.76, 7.1, 6.56], [7.53, 5.54, 2.41], [2.44, 6.16, 8.81], [10.66, 1.07, 4.72], [9.3, 1.44, 10.41], [9.77, 3.64, 2.11], [7.34, 6.42, 10.1], [7.27, 9.8, 10.91], [0.95, 1.49, 1.77]]}}, "density": {"method": "The volume that VASP's r²SCAN+rVV10 gave after the learned potential's quench.", "known_error": "It was 4% from the measured density (root mean square) in 45 oxide glasses and dense films.", "g_per_cm3": 6.39}, "thermal_conductivity": {"method": "Calculated by the harmonic theory of Allen and Feldman, in r²SCAN+rVV10 without spin, by our plane-wave PAW DFT code. That relaxed the cell's atoms again at its volume, to 0.003 eV/Å, and found its force constants by perturbation theory, at 500 eV and Γ. They were interpolated to 4×4×4 wavevectors, with the long-ranged forces of the Born charges. A mode's diffusivity sums its couplings to the others by the heat flux, and we gave that sum's delta function a Gaussian's standard deviation of 1.2 meV, which is four spacings of the lower half of the modes. The modes have Bose–Einstein statistics, and the structure is frozen at every temperature. Anharmonicity, the long free paths of sound waves, any electrons' heat and a film's interfaces are left out.", "known_error": "It usually reads low, and it failed its check on films. For about 55 bulk oxide glasses at room temperature, it gave a median 0.8 of the measured value, and 0.65 to 1.1 for eight in ten. About a quarter of those were measured as diffusivities, which we multiplied by our own heat capacities. For 19 oxide and nitride films the median was 0.8 too, but that range was 0.5 to 1.6, and it predicted the changes between one laboratory's films no better than assuming none. In–Zn and In–Ga–Zn oxides read 0.45 to 0.75, and no oxide of Hf or Zr could be checked. Other temperatures are nearly unchecked, and the cold values can be much lower still, as Si₃N₄'s was at 100 K.", "at_300_k_w_per_m_k": 0.63, "along_x_y_and_z_at_300_k_w_per_m_k": [0.588, 0.642, 0.66], "by_temperature_w_per_m_k": {"100 K": 0.334, "150 K": 0.444, "200 K": 0.523, "250 K": 0.583, "300 K": 0.63, "400 K": 0.695, "500 K": 0.736, "600 K": 0.763}}, "dielectric_response": {"method": "Perturbation theory in r²SCAN+rVV10 by our DFT code, on a shifted 2×2×2 mesh, with the ions' part from the harmonic modes at Γ. One soft mode can dominate that part in a cell.", "known_error": "These weren't themselves checked against measurements. In 356 oxide cells both constants were a median 2% above those of a method in VASP, whose static constant erred by about 25% against measured oxides. That one was 1.6 to 1.8 times too high for five of nine films with much La or Zr, and only 0.4 to 0.6 of the four highest measured constants, those of Nb₂O₅, SrTa₂O₆, LaLuO₃ and a bismuth borate.", "electronic_dielectric_constant": 3.64, "static_dielectric_constant": 13.7, "mean_born_charges_e": {"Hf": 5.13, "O": -2.24, "Si": 3.76, "Ta": 5.76}}, "run_times": ["r²SCAN+rVV10 relaxation, perturbation theory with a field and Allen–Feldman sums in our DFT code (101 atoms): 640 s on 16 vCPUs (AMD EPYC)."]}